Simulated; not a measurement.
{"formula": "Y12Fe6Sn", "space_group": "Im-3", "property": "Bader charges", "method": {"name": "r²SCAN, with Bader's analysis of the density", "program": "our DFT code", "known_error": "In our tests on over 100 crystals, our DFT code's and VASP's mean charges of an element differed by 0.01 e in the median, and by about 0.3 e at most, in perchlorates, where our DFT code's match a calculation with all the electrons."}, "notes": ["A Bader charge is not an oxidation state: in a salt it's usually smaller, and in an alloy it also counts how the atoms share the space.", "Our own script averages the atoms' charges, and gives any maximum of the density on a bond between two like atoms of a non-metal or metalloid to those atoms.", "Electrons between the atoms, as in an electride, count as an atom's unless the density has a maximum there.", "The values leave out spin–orbit coupling.", "The remaining notes are on the crystal's structure and ground state.", "r²SCAN puts the magnetic metals Cr, Fe and Co too low in energy beside many of their compounds, so one that has been made can seem unstable, most of all where that element is among its competing phases.", "r²SCAN can give a metal moments that are too large, or that the real one lacks, and can choose the wrong order."], "values": {"mean_charges_e": {"Y": 1.18, "Fe": -1.82, "Sn": -2.44}, "mean_basin_volumes_Å3": {"Y": 20.8, "Fe": 28.1, "Sn": 48.2}, "electrons_outside_the_atoms_per_formula_unit": 0.79}, "structure": {"cell": {"a": 9.835}, "sites": [["Y", "24g", 0, 0.1941, 0.297], ["Fe", "12e", 0.1108, 0, 0.5], ["Sn", "2a", 0, 0, 0]], "relaxed_in": "r²SCAN", "starting_structure": "a calculated one from the Alexandria database"}, "ground_state": {"method": "r²SCAN", "program": "our DFT code", "energy_above_hull_meV_per_atom": 94, "magnetic_order": "ferromagnetic"}, "notes_on_the_results": {"notes": ["The density has maxima away from the nuclei, whose 0.79 electrons per formula unit belong to no atom."]}, "run_times": {"this_property": ["Our DFT code, r²SCAN single point with Bader charges (19 atoms, 6×6×6 k-mesh, spin-polarised): 44 s on 16 vCPUs (AMD EPYC)."]}}